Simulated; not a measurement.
{"formula": "C5H10N10O2", "space_group": "P-1", "property": "effective masses", "method": {"name": "r²SCAN+rVV10 without spin–orbit coupling or phonons, as the bare bands' conductivity masses, averaged over each edge's carriers at 300 K", "program": "The DFT code and BoltzTraP2 26.3.1"}, "notes": ["A carrier's mass is the harmonic mean over directions.", "The distance to the next band is the least at one k-point, among the states within 0.1 eV of the edge.", "A density-of-states mass gives the effective density of states at 300 K, and can lie under the conductivity mass where a band isn't parabolic.", "Values are capped at 50 mₑ. A heavier mass is only rough, and the interpolation's noise can make it far too light.", "Coordinates of k are in the reciprocal axes of the conventional cell.", "The remaining notes are on the crystal's structure and ground state.", "In a crystal of molecules, the gap in r²SCAN+rVV10 was typically 35 to 45% narrower than by G₀W₀ in our tests."], "structure": {"cell": {"a": 7.091, "b": 7.836, "c": 10.076, "alpha": 103.68, "beta": 93.58, "gamma": 98.11}, "sites": [["C", "2i", 0.0188, 0.3579, 0.2263], ["C", "2i", 0.0882, 0.8123, 0.3948], ["C", "2i", 0.2289, 0.3392, 0.2351], ["C", "2i", 0.3097, 0.8155, 0.8136], ["C", "2i", 0.4248, 0.9912, 0.8093], ["H", "2i", 0.0158, 0.548, 0.6836], ["H", "2i", 0.0192, 0.5984, 0.8654], ["H", "2i", 0.058, 0.9172, 0.853], ["H", "2i", 0.0847, 0.8441, 0.6875], ["H", "2i", 0.2595, 0.25, 0.1411], ["H", "2i", 0.3161, 0.4694, 0.2482], ["H", "2i", 0.3292, 0.7892, 0.9145], ["H", "2i", 0.3511, 0.7082, 0.7366], ["H", "2i", 0.3996, 0.02, 0.7092], ["H", "2i", 0.424, 0.0174, 0.1727], ["O", "2i", 0.062, 0.882, 0.0788], ["O", "2i", 0.2224, 0.7093, 0.1647], ["N", "2i", 0.0245, 0.8693, 0.2908], ["N", "2i", 0.1077, 0.8159, 0.1754], ["N", "2i", 0.1025, 0.8159, 0.7821], ["N", "2i", 0.131, 0.7731, 0.496], ["N", "2i", 0.2828, 0.2552, 0.3457], ["N", "2i", 0.3063, 0.3477, 0.4635], ["N", "2i", 0.3338, 0.4159, 0.5771], ["N", "2i", 0.3363, 0.4128, 0.8861], ["N", "2i", 0.3591, 0.2753, 0.8947], ["N", "2i", 0.3767, 0.1333, 0.9206]], "relaxed_in": "r²SCAN+rVV10", "starting_structure": "a measured one from the Crystallography Open Database"}, "values": {"electron_mass_mₑ": 17, "electron_masses_by_direction_mₑ": {"at 22° from a": 9.8, "at 21° from [110]": 17, "at 15° from the normal to the ab plane": "over 50"}, "electron_density_of_states_mass_mₑ": 8.9, "effective_density_of_conduction_states_at_300_K_per_cm3": 6.6e+20, "conduction_bottom_at": "zone-boundary point k = (0.5, −0.5, 0)", "distance_to_the_next_conduction_band_eV": 0.04, "hole_mass_mₑ": 15, "hole_masses_by_direction_mₑ": {"at 27° from [111]": 8.7, "at 5° from [1−1−1]": 21, "at 16° from [01−1]": 25}, "hole_density_of_states_mass_mₑ": 7.2, "effective_density_of_valence_states_at_300_K_per_cm3": 4.9e+20, "valence_top_at": "zone-boundary point k = (0.5, −0.5, 0.5)", "distance_to_the_next_valence_band_eV": 0.07}, "ground_state": {"method": "r²SCAN+rVV10", "program": "dft", "energy_above_hull_meV_per_atom": 462, "magnetic_order": "none"}, "notes_on_the_results": {"notes": ["Electrons, whose edge lies at the zone-boundary point k = (0.5, −0.5, 0): 9.81 mₑ at 22° from a, 16.7 at 21° from [110] and 81 at 15° from the normal to the ab plane, with a harmonic mean of 17.2. Their density-of-states mass, with all bands and valleys, is 8.88 mₑ. At the edge's own wavevector, the next band lies 0.17 eV higher. Among the states within 0.1 eV of the edge, that vertical distance falls to about 0.04 eV."], "on_the_method": {"known_error": "We have no test on crystals of molecules or on bands as narrow as its electrons' and holes', whose masses depend strongly on the functional, and whose real carriers often hop as small polarons."}}, "run_times": {"this_property": ["r²SCAN+rVV10 single point with band energies, 4 runs (54 atoms, 18 k-points): from 19 s (bands at 132 k-points) to 51 s (bands at 320 k-points) on 16 vCPUs, summing to 2.2 min.", "BoltzTraP2, band interpolation and Boltzmann transport (54 atoms, 8 bands, 161 irreducible k-points): 3 s on 4 vCPUs (AMD EPYC).", "Together these used 36 vCPU-minutes."]}}